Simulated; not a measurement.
{"formula": "RuIrTe6", "space_group": "P-1", "property": "Bader charges", "method": {"name": "r²SCAN+rVV10, with Bader's analysis of the density", "program": "our DFT code", "known_error": "In our tests on over 100 crystals, our DFT code's and VASP's mean charges of an element differed by 0.01 e in the median, and by about 0.3 e at most, in perchlorates, where our DFT code's match a calculation with all the electrons."}, "notes": ["A Bader charge is not an oxidation state: in a salt it's usually smaller, and in an alloy it also counts how the atoms share the space.", "Our own script averages the atoms' charges, and gives any maximum of the density on a bond between two like atoms of a non-metal or metalloid to those atoms.", "Electrons between the atoms, as in an electride, count as an atom's unless the density has a maximum there.", "The values leave out spin–orbit coupling."], "structure": {"cell": {"a": 6.457, "b": 6.541, "c": 6.583, "alpha": 119.6, "beta": 118.58, "gamma": 90.79}, "sites": [["Ru", "1a", 0, 0, 0], ["Ir", "1e", 0.5, 0.5, 0], ["Te", "2i", 0.2167, 0.7229, 0.1602], ["Te", "2i", 0.2671, 0.4259, 0.4975], ["Te", "2i", 0.2743, 0.0492, 0.8252]], "relaxed_in": "r²SCAN+rVV10", "starting_structure": "a calculated one from the Alexandria database"}, "values": {"mean_charges_e": {"Ru": -0.11, "Ir": -0.44, "Te": 0.09}, "mean_basin_volumes_Å3": {"Ru": 17.5, "Ir": 20.5, "Te": 27.1}}, "ground_state": {"method": "r²SCAN+rVV10", "program": "our DFT code", "energy_above_hull_meV_per_atom": 91, "magnetic_order": "none"}, "run_times": {"this_property": ["Our DFT code, r²SCAN+rVV10 single point with Bader charges (8 atoms, 8×8×8 k-mesh): 41 s on 16 vCPUs (Intel Xeon)."]}}